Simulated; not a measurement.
{"formula": "Ni3V2O8", "space_group": "Cmce", "property": "effective masses", "method": {"name": "r²SCAN+U without spin–orbit coupling or phonons, as the bare bands' conductivity masses, averaged over each edge's carriers at 300 K", "program": "The DFT code and BoltzTraP2 26.3.1"}, "notes": ["A carrier's mass is the harmonic mean over directions.", "The distance to the next band is the least at one k-point, among the states within 0.1 eV of the edge.", "The masses are averaged over magnetic domains.", "A density-of-states mass is that of one band with both spins which would hold as many carriers.", "The moments are held in their order, which a real crystal may have lost at 300 K. Another order, even of nearly the same energy, can halve or double a heavy mass.", "These masses can depend strongly on the U, and with the same U two codes differed by a quarter in one of our tests. Real carriers in such a crystal may hop as small polarons, which are left out.", "Coordinates of k are in the reciprocal axes of the conventional cell.", "The remaining notes are on the crystal's structure and ground state.", "In our tests on oxides of divalent Mn or Ni, the gap in r²SCAN with a U was mostly too narrow, by up to 1.8 eV.", "r²SCAN+U can choose the wrong magnetic order, or give one to a crystal that really has none."], "caution": "Some of these results are doubtful; see the notes after them.", "structure": {"cell": {"a": 5.92, "b": 11.402, "c": 8.237}, "sites": [["Ni", "4a", 0, 0, 0], ["Ni", "8e", 0.25, 0.1304, 0.25], ["V", "8f", 0, 0.124, 0.6188], ["O", "8f", 0, -0.0004, 0.2459], ["O", "8f", 0, 0.2489, 0.2298], ["O", "16g", 0.2338, 0.1187, 0.4992]], "relaxed_in": "r²SCAN+U (U = 2.4 eV on Ni and 1 eV on V)", "starting_structure": "a measured one from the Crystallography Open Database"}, "values": {"electron_mass_mₑ": 6.3, "electron_masses_by_direction_mₑ": {"along a": 4.3, "along b": 7.4, "along c": 9.1}, "electron_density_of_states_mass_mₑ": 5.9, "effective_density_of_conduction_states_at_300_K_per_cm3": 3.6e+20, "conduction_bottom_at": "near k = (0.06, 0, 0.42)", "distance_to_the_next_conduction_band_of_its_spin_eV": 0.0, "distance_to_the_conduction_bottom_of_the_other_spin_eV": 0.03, "hole_mass_mₑ": 4.2, "hole_masses_by_direction_mₑ": {"along a": 2.5, "along c": 4.2, "along b": 13}, "hole_density_of_states_mass_mₑ": 3.0, "effective_density_of_valence_states_at_300_K_per_cm3": 1.3e+20, "valence_top_at": "zone-boundary point k = (0, 1, 0)", "distance_to_the_next_valence_band_of_its_spin_eV": 0.01, "distance_to_the_valence_top_of_the_other_spin_eV": 0.12}, "ground_state": {"method": "r²SCAN+U", "program": "dft", "energy_above_hull_meV_per_atom": 0, "magnetic_order": "ferrimagnetic", "kind_of_order_is_decided_in_this_method": false}, "notes_on_the_results": {"notes": ["The remaining notes are on the crystal's structure and ground state.", "The magnetic order is undecided, since the lowest states are too close to rank with confidence.", "The gap depends on the order: in r²SCAN+U and on the same k-points, another state, with opposed spins and no net moment, has a gap that is 0.07 eV wider."], "on_the_method": {"known_error": "We have no test on magnets or on bands as narrow as its electrons' and holes', whose masses depend strongly on the functional and the U, and whose real carriers often hop as small polarons."}}, "run_times": {"this_property": ["r²SCAN+U single point with band energies, 8 runs (26 atoms, 160 k-points, spin-polarised): from 42 s (bands at 1 k-point) to 3.7 min (bands at 282 k-points) on 16 vCPUs, summing to 17 min.", "BoltzTraP2, band interpolation and Boltzmann transport (26 atoms, 25 bands, 568 irreducible k-points): 15 s on 4 vCPUs (Intel Xeon).", "Together these used 4.6 vCPU-hours."]}}